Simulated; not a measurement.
{"fragment": "SiCl4", "formula": "SiCl4", "covered_by": "F*, 18 in the cell, or 14.5 a nm²", "face": "tetragonal WSi₂(112)", "about": "Part of a network of reactions for the thermal atomic layer deposition of WSi2 on itself. The slab was cut from the crystal at rev-vdW-DF2's lattice (a = 3.226, c = 7.858 Å), and is 8.4 Å thick, with its lowest 57% of atoms held and Si outermost. In rev-vdW-DF2 it had the lowest surface energy of 19 endings of 9 low-index faces that aren't polar, each in its smallest cell, at chemical potentials midway between those of the film's equilibria with its two neighbouring solids. In rev-vdW-DF2's tests of this slab with Cl, CO and an adatom, a finer k-mesh than the energies' moved an energy of adsorption by up to 0.005 eV (0.3%), a wider cell (where the site was the same) by 0.04 eV (2.4%), and more held layers by 0.09 eV (5.5%), where the percentages are of those energies' mean size. Its outer atoms shift off their symmetric places, in patterns that lie within 0.02 eV a cell of one another. The film is taken to be this form of the crystal, though it may grow in another, or be amorphous.", "method": "Plane-wave PAW DFT in our DFT code. rev-vdW-DF2 made the structures and vibrations, from starts that learned potentials proposed, and r²SCAN+rVV10, optB88-vdW and RPBE are single points on those structures. optB88-vdW is close kin to rev-vdW-DF2, so their agreement shows little. RPBE has no dispersion, so it binds large fragments too weakly, to the slab and to each other. A star marks what is adsorbed. Energies are electronic, with no zero-point energy unless they say so. PET-MAD ran with D3 dispersion. The slab is W24Si60, with its lowest 48 atoms held, in a cell of 1.24 nm² by 27.5 Å, with a dipole correction. Its k-mesh is 2×2 shifted for structures and 3×3 for energies, which are extrapolated from a Gaussian smearing of 0.2 eV. Each energy had a search for lower electronic states. rev-vdW-DF2's also tested for a magnet, and the other methods have spin only where it found one. In a bond or a structure the slab's atoms are marked (s) and the layer's (l), and z is from the slab's highest atom under the layer alone. Atoms count as bonded within 1.22 times the sum of their covalent radii plus 0.1 Å, and hollows of different stacking aren't told apart. Wavenumbers are with the slab held still, so by the reduced mass the stretch of a bond to one of its atoms is too low, by up to about half where that atom is much the lighter. The layer is held still too, so the stretch of a heavy atom's bond to one of its light atoms can be several times too low. The layer's copies are spectators, and whatever the equation names is added to them. Every structure has that same count, which stay whole on the slab but are arranged anew, and its energy is taken against the layer alone, as its own search arranged it, which needn't be the lowest way. What is added can squeeze the spectators into the rest of a small cell, which can cost more than on a wide face at this coverage. Only a metal atom that is added, bare or in a complex, may bond to spectators, and not if one of its ligands is their like. Any other bond to one counts as another species, and so as another step. Whether such a layer would form, or last at a process's temperature, isn't tested here.", "the_layer_alone_in_rev-vdW-DF2": {"copies_by_their_bonds": {"F to 1 Si": 12, "F to 1 Si and 1 W": 4, "F to 2 Si": 2}, "it_rebuilds_the_face": "It moves atoms of the slab by up to about 1.5 Å."}, "known_errors": ["Against 9 binding energies of H, O and small molecules on Ru, Rh and Ir, derived from measurements, the mean absolute error was 0.33 eV (29% of the mean size) in rev-vdW-DF2, 0.49 (43%) in r²SCAN+rVV10, 0.33 (29%) in optB88-vdW and 0.29 (25%) in RPBE. In rev-vdW-DF2, all of them were too strong. RPBE's error is mostly that of NH₃ and two alkanes, which it binds too weakly or not at all. In rev-vdW-DF2, 7 differences between them of over 0.2 eV (0.61 on average) were 25% off, and 100% had the right sign. So rev-vdW-DF2 missed our pass mark (0.2 eV and 25%, with differences under 50% off and 85% right in sign). Trends between faces are barely tested. No measured case had a halogen, a precursor or a large ligand, or was on Mo or a compound.", "That check is of clean faces. Among spectators only two values were checked, water's binding among O on Ru and CO's barrier to burning among O on Rh (with 0.44 of a layer, against the measured 0.5), and the mean absolute error was 0.18 eV (20% of the mean size) in rev-vdW-DF2, 0.33 (37%) in r²SCAN+rVV10, 0.18 (21%) in optB88-vdW and 0.27 (30%) in RPBE. These are too few for a pass.", "A lower arrangement may exist. A fragment that is no step's reactant has seldom had such a start.", "Of 161 random states and tops on covered faces, a search twice as long from another seed found one lower by over 0.1 eV for 29 (18%), by 1.12 eV at most, and only a higher one for 25. It found one for 1 of the 2 that had none.", "In 14 random cases with no spin in the narrower cells, VASP's r²SCAN+rVV10 gave the saddles' heights over their two ends within 0.008 eV of this program's on average (1.0% of their mean size), and 0.04 eV at worst."], "search": "The learned potential PET-MAD relaxed 112 starts, and then 64 changes to the lowest. The starts brought the free molecule down onto the layer or into a hole in it, or took its poses from the clean face, so a lower form may lie behind a barrier. Some were set aside, as one of the slab's atoms left its site (16 starts). Another learned potential relaxed the lowest again. DFT relaxed 5 of the proposed structures.", "reaction": "SiCl4(g) → SiCl4*", "its_energy_eV": {"covered": {"rev-vdW-DF2": -0.35, "r²SCAN+rVV10": -0.4, "optB88-vdW": -0.52, "RPBE": 0.18, "range": "0.70 eV, 193% of their mean size (0.17 eV without RPBE)", "signs": "differ, but only by RPBE's"}, "clean": {"rev-vdW-DF2": -0.41, "r²SCAN+rVV10": -0.43, "optB88-vdW": -0.52, "RPBE": 0.23}}, "rise_from_the_clean_face_eV": {"rev-vdW-DF2": 0.06, "r²SCAN+rVV10": 0.02, "optB88-vdW": -0.01, "RPBE": -0.05, "range": "0.11 eV, of values near zero (0.07 eV without RPBE)", "signs": "differ, but only by RPBE's"}, "in_rev-vdW-DF2": {"bonded": "it lies clear of the slab", "bonded_on_the_clean_face": "no bond to the slab", "bonds_to_the_slab_Å": "none, and the nearest contact is 4.11 Å", "own_bonds_Å": {"Cl1–Si2": 2.04, "Si2–Cl3": 2.03, "Si2–Cl4": 2.04, "Si2–Cl5": 2.03}, "bader_charge_e": 0.03, "bader_charges_e": {"Cl1": -0.71, "Si2": 2.87, "Cl3": -0.7, "Cl4": -0.71, "Cl5": -0.72}, "work_function_eV": {"the_layer_alone": 6.47, "with_it": 6.4}, "wavenumbers_cm-1": "16 23 28 31 35 40 139 142 207 209 210 397 577 592 596", "to_the_nearest_spectators_Å": ["Cl1–F(l) 3.17", "Cl4–F(l) 3.28", "Cl4–F(l) 3.30"], "structure_Å": "Cl1 0.00 0.00 2.86; Si2 1.49 -1.09 3.73; Cl3 3.24 -0.07 3.64; Cl4 1.67 -2.86 2.72; Cl5 1.01 -1.48 5.66; F(l) -0.45 2.50 0.97; F(l) 0.95 -5.60 1.08; F(l) 0.54 -3.53 -0.31"}, "doubts": ["Some of these results are doubtful; see the notes after them."], "notes_on_the_results": {"doubts": ["SiCl4*, with the layer, moves an atom of the slab by about 1.49 Å, so it doesn't simply lie on the face as that was cut."]}, "run_times": ["a search for a fragment's layers with the learned potential PET-MAD (113 atoms): 4,293 s on 16 vCPUs (AMD EPYC).", "anneals by molecular dynamics, and relaxations with a learned potential, and not DFT (102 atoms): 101 s on one shared H100.", "relaxations with a learned potential, and not DFT, 2 runs (102 to 107 atoms): 2 s each on one shared H100.", "rev-vdW-DF2 relaxation of a slab in our DFT code, 10 runs (102 to 107 atoms): 61 to 323 s each on 16 vCPUs (AMD EPYC, Intel Xeon).", "rev-vdW-DF2 single point on a slab in our DFT code, with a search for lower electronic states, 6 runs (102 to 107 atoms): 23 to 283 s each on 16 vCPUs (AMD EPYC).", "a search for a fragment's poses with the learned potential PET-MAD (89 atoms): 364 s on 16 vCPUs (AMD EPYC).", "a search for a fragment's poses among spectators with the learned potential PET-MAD (107 atoms): 713 s on 16 vCPUs (AMD EPYC).", "r²SCAN+rVV10 single point on a slab in our DFT code, with a search for lower electronic states, 3 runs (102 to 107 atoms): 134 to 305 s each on 16 vCPUs (AMD EPYC, Intel Xeon).", "optB88-vdW single point on a slab in our DFT code, with a search for lower electronic states, 3 runs (102 to 107 atoms): 49 to 51 s each on 16 vCPUs (AMD EPYC, Intel Xeon).", "RPBE single point on a slab in our DFT code, with a search for lower electronic states, 3 runs (102 to 107 atoms): 47 to 59 s each on 16 vCPUs (AMD EPYC, Intel Xeon).", "rev-vdW-DF2 force constants of an adsorbate by finite differences in our DFT code (107 atoms): 462 s on 16 vCPUs (AMD EPYC)."]}